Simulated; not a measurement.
{"formula": "Sr2UAmO6", "space_group": "P2_1/c", "property": "band gap", "method": {"name": "HSE06, without phonons or spin–orbit coupling", "program": "our DFT code", "known_error": "We have no test on such magnets, and in our tests on four magnetic dioxides of actinides HSE06 missed the measured gap by 0.3 eV on average."}, "notes": ["With americium this gap may depend on the code: in our one test, of its diiodide, VASP's was 0.4 eV narrower than our DFT code's.", "HSE06 with spin–orbit coupling isn't set up here for magnets.", "Spin–orbit coupling, which is left out, splits a partly filled f shell, and may change this gap markedly.", "The remaining notes are on the crystal's structure and ground state.", "Nearly all the compounds of Am from which the hull is built are copies of like elements' compounds, so a missing competing phase is likelier than usual.", "A partly filled 5f shell has several states in r²SCAN, and a calculation can end in one that is up to 0.1 eV per atom above the lowest, with another gap and another ranking of the magnetic orders. In our tests against measurement, r²SCAN bound trivalent americium too weakly, by about 0.8 eV for each Am atom, and tetravalent by 0.4. So it can make americium divalent where it really isn't.", "The ground state's moments on uranium and americium are the spins alone, without the orbital moments that spin–orbit coupling brings. The real moments on uranium and americium, and their order, may be quite different, or they may vanish.", "r²SCAN puts the filled 5f levels of americium too high and the empty ones too low, so the real gap may be much wider than r²SCAN's, as it was by 1.5 to 2 eV in our tests of three dioxides.", "The ground state's two gaps alone don't show whether spin–orbit coupling has inverted the bands.", "r²SCAN+U can choose the wrong magnetic order, or give one to a crystal that really has none."], "structure": {"cell": {"a": 6.02, "b": 6.167, "c": 10.484, "beta": 125.22}, "sites": [["Sr", "4e", 0.2648, 0.0465, 0.7519], ["U", "2a", 0, 0, 0], ["Am", "2d", 0.5, 0, 0.5], ["O", "4e", 0.1306, 0.0502, 0.2397], ["O", "4e", 0.2564, 0.7138, 0.0652], ["O", "4e", 0.3397, 0.1924, 0.0527]], "relaxed_in": "r²SCAN+U (U = 1 eV on uranium)", "starting_structure": "a guess, made by putting other elements into another crystal's structure, with its cell estimated from like compounds, by learned potentials and a fit to DFT's volumes"}, "values": {"band_gap_eV": 2.89, "gap_type": "direct", "valence_top_at": "Γ", "conduction_bottom_at": "Γ", "least_direct_gap_eV": 2.89, "band_gap_with_spin_orbit_eV": null, "sizes_of_the_largest_moments_within_atomic_spheres_μB": {"Am": 5.39, "U": 0.9}}, "ground_state": {"method": "r²SCAN+U", "program": "our DFT code", "energy_above_hull_meV_per_atom": 0, "band_gap_eV": 0.56, "band_gap_with_spin_orbit_eV": 0.29, "magnetic_order": "ferromagnetic"}, "notes_on_the_results": {"notes": ["Both edges belong to the majority spin."]}, "run_times": {"this_property": ["Our DFT code, HSE06 single point with band energies, 2 runs (20 atoms, 24 k-points, bands at 4 k-points, spin-polarised): 7.2 to 9.7 min each on 16 vCPUs (Intel Xeon).", "Our DFT code, PBEsol+U single point, with its SCF unconverged (20 atoms, 8 k-points, spin-polarised): 55 s on 4 vCPUs (Intel Xeon).", "Our DFT code, PBEsol+U single point, 2 runs (20 atoms, 8 k-points, spin-polarised): 32 s to 1.8 min each on 4 vCPUs (Intel Xeon).", "Our DFT code, PBEsol+U search for the lowest filling of the orbitals (20 atoms, 8 k-points, spin-polarised, light settings): 3.3 min on 4 vCPUs (Intel Xeon).", "Together these used 4.9 vCPU-hours."]}}